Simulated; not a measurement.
{"formula": "Na2SO4", "space_group": "Fddd", "property": "Seebeck coefficient against doping and temperature", "of": {"carriers": "holes"}, "method": {"name": "Boltzmann equation at a constant relaxation time, on HSE06's bands with spin–orbit coupling, as our own script fitted them to its levels and r²SCAN's", "program": "The DFT code and BoltzTraP2 26.3.1", "known_error": "In our only tests with gaps over 1 eV in r²SCAN, on three oxides and TiCoSb, whose gaps reach 2.2 eV, it fell short of all 14 measured coefficients, typically by a third."}, "notes": ["BoltzTraP2 interpolated the bands from 93 k-points that symmetry leaves distinct, and misses further points near the edges by about 1 meV.", "Each mass is that of one parabolic band with as many holes and the same conductivity or Seebeck coefficient.", "The values without an axis are for grains of all orientations side by side.", "While one sign of carrier conducts, the coefficient depends on how the relaxation time changes with energy, and not on its length. The second set of values has scattering in proportion to the density of states, which in doped crystals missed measurements by more, nearly always falling short, and sometimes had the wrong sign.", "Doping only moves the Fermi level in the static crystal's bands, which is crude at 10²¹ per cm³. Phonon drag and polarons are left out, and whether the crystal can be so doped or so heated isn't calculated.", "The remaining notes are on the crystal's structure and ground state.", "The gap in r²SCAN is typically 20 to 30% too narrow, by our tests."], "caution": "Some of these results are doubtful; see the notes after them.", "structure": {"origin_choice": 2, "cell": {"a": 5.855, "b": 9.73, "c": 12.268}, "sites": [["Na", "16f", 0.125, 0.4401, 0.125], ["S", "8a", 0.125, 0.125, 0.125], ["O", "32h", 0.0213, 0.285, 0.4433]], "relaxed_in": "r²SCAN", "starting_structure": "a measured one from the Crystallography Open Database"}, "values": {"net_doping_per_cm3": [1e+18, 1e+19, 1e+20, 1e+21], "seebeck_coefficient_microvolt_per_K": {"300 K": [777, 579, 380, 182], "600 K": [818, 619, 421, 220], "900 K": [844, 646, 447, 248]}, "seebeck_coefficient_with_scattering_by_density_of_states_microvolt_per_K": {"300 K": [759, 561, 363, 170], "600 K": [811, 612, 414, 214], "900 K": [834, 635, 437, 237]}, "seebeck_coefficient_by_axis_microvolt_per_K": {"a": {"300 K": [797, 599, 400, 201], "600 K": [835, 637, 438, 237], "900 K": [858, 659, 461, 261]}, "b": {"300 K": [780, 582, 384, 189], "600 K": [828, 629, 431, 231], "900 K": [858, 659, 461, 262]}, "c": {"300 K": [772, 574, 375, 176], "600 K": [809, 611, 412, 210], "900 K": [833, 635, 436, 236]}}, "conductivity_over_relaxation_time_1e18_per_ohm_m_s": {"300 K": [0.0045, 0.045, 0.45, 4.3], "600 K": [0.0035, 0.035, 0.34, 3.3], "900 K": [0.0027, 0.027, 0.26, 2.5]}, "conductivity_over_relaxation_time_by_axis_1e18_per_ohm_m_s": {"a": {"300 K": [0.0014, 0.014, 0.14, 1.4], "600 K": [0.0012, 0.012, 0.12, 1.2], "900 K": [0.001, 0.01, 0.1, 0.98]}, "b": {"300 K": [0.0039, 0.039, 0.39, 3.8], "600 K": [0.0032, 0.032, 0.32, 3.1], "900 K": [0.0026, 0.026, 0.26, 2.5]}, "c": {"300 K": [0.0082, 0.082, 0.81, 7.7], "600 K": [0.006, 0.06, 0.59, 5.6], "900 K": [0.0044, 0.044, 0.43, 4.1]}}, "fermi_level_below_the_valence_band_top_eV": {"300 K": [-0.18, -0.12, -0.06, 0.01], "600 K": [-0.4, -0.28, -0.16, -0.04], "900 K": [-0.64, -0.47, -0.29, -0.1]}, "conductivity_mass_in_electron_masses": {"300 K": [6.3, 6.3, 6.3, 6.6], "600 K": [8.1, 8.1, 8.2, 8.6], "900 K": [11, 11, 11, 11]}, "seebeck_mass_in_electron_masses": {"300 K": [9.0, 9.0, 8.9, 8.2], "600 K": [6.2, 6.2, 6.1, 5.7], "900 K": [5.0, 5.0, 5.0, 4.8]}, "highest_power_factor_over_relaxation_time_1e10_W_per_m_K2_s": {"300 K": 14, "600 K": 16, "900 K": 15}, "doping_at_that_power_factor_per_cm3": {"300 K": 1e+21, "600 K": 1e+21, "900 K": 1e+21}, "seebeck_coefficient_at_that_power_factor_microvolt_per_K": {"300 K": 182, "600 K": 220, "900 K": 248}, "gap_of_these_bands_eV": 7.1}, "ground_state": {"method": "r²SCAN", "program": "dft", "energy_above_hull_meV_per_atom": 0, "magnetic_order": "none"}, "notes_on_the_results": {"notes": ["The holes are so heavy that they may hop rather than move in bands, which the calculation assumes.", "The bands are r²SCAN's, corrected by a fit to HSE06's own levels at 40 k-points. Near the edges the fit misses a point that is left out of it by about 1 meV, on average.", "The bands have a gap of 7.10 eV, against a gap of 5.94 eV in r²SCAN with spin–orbit coupling.", "Within 0.3 eV of their top, the valence bands have maxima at a point near k = (0, 0.36, 0) (one valley) and at a point near k = (0, 0, 0.52) (2 valleys, 0.18 eV lower). Here k is in the reciprocal axes of the conventional cell. Valleys with a barrier of under 15 meV between them count as one.", "The highest power factor is sought among the dopings of 10¹⁷ to 10²¹ per cm³ that give the coefficient the carriers' own sign, and leave the Fermi level within 0.5 eV of the gap. At 300, 600 and 900 K it is still rising at one of those limits."]}, "run_times": {"this_property": ["r²SCAN+SOC single point with band energies, 5 runs (14 atoms, 63 k-points): from 7 s (bands at 8 k-points) to 19 s (bands at 72 k-points) on 16 vCPUs (AMD EPYC), summing to 56 s.", "Gaussian-process model of a hybrid's correction to the bands, 3 runs: 1 to 2 s each on 4 vCPUs (AMD EPYC), summing to 5 s.", "HSE06+SOC single point with band energies, 2 runs (14 atoms, 3×3×3 k-mesh, light settings): 55 s (bands at 14 k-points) and 82 s (bands at 18 k-points) on 16 vCPUs (AMD EPYC).", "BoltzTraP2, band interpolation and Boltzmann transport (14 atoms, 7 bands, 93 irreducible k-points): 8 s on 4 vCPUs (AMD EPYC).", "BoltzTraP2, band interpolation and search for valleys (14 atoms, 7 bands, 93 irreducible k-points): 4 s on 4 vCPUs (AMD EPYC).", "Together these used 53 vCPU-minutes."]}}